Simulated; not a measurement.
{"formula": "SrMgH4", "space_group": "Cmc2_1", "property": "phonon spectrum", "method": {"name": "harmonic phonons by finite displacements in r²SCAN", "program": "The DFT code for the forces and phonopy 4.13 for the interpolation, with our own scripts for the force constants and sums", "known_error": "In our tests of r²SCAN on insulators without moments, the highest optical frequency at Γ, without any longitudinal shift, was typically 1.3% from the measured one (91 crystals) and the entropy at 298 K 1.2% (62), with nine in ten within about 6 and 4%, but one soft polar mode was 30% too low."}, "notes": ["The force constants are from frozen waves at 6 distinct wavevectors, on a superlattice that is at least 7 Å across.", "The LO–TO splitting is from Born charges and ε∞ found by perturbation theory with r²SCAN.", "The optical frequencies at Γ are without the shift of the longitudinal modes.", "On a superlattice under 10 Å across the displacements may be off by 5% or more, since it has few of the long waves on which they rest.", "The sums over the modes are given whether or not the crystal survives to each temperature, and leave out anharmonicity and thermal expansion.", "An instability between the calculated wavevectors could be missed, as could a weak one to a uniform strain.", "The Debye temperature is that of a Debye spectrum with the same mean frequency, and can lie far from the usual one, which rests on the sound waves.", "The dispersion's lines are in the reciprocal axes of the conventional cell, and run from Γ up to the wave that doubles the primitive cell. A point with * is interpolated, which is least sure for the lowest branches, and can make a real mode imaginary. At ζ = 0 the longitudinal modes have their shift for that direction. On a superlattice under 10 Å across, a low mode with * can be off by half or more, as one was in our test of HfVGe.", "Wavevectors q are in the reciprocal axes of the conventional cell. After ≡ comes the shortest equivalent one.", "The remaining notes are on the crystal's structure and ground state.", "The gap in r²SCAN is typically 20 to 30% too narrow, by our tests."], "caution": "The crystal's structure or ground state is in some doubt; see the notes after the results.", "structure": {"cell": {"a": 3.956, "b": 13.513, "c": 5.562}, "sites": [["Sr", "4a", 0, 0.1515, 0], ["Mg", "4a", 0, 0.4153, 0.0444], ["H", "4a", 0, 0.0752, 0.5733], ["H", "4a", 0, 0.3, 0.2464], ["H", "4a", 0, 0.3338, 0.7682], ["H", "4a", 0, 0.4616, 0.3858]], "relaxed_in": "r²SCAN", "starting_structure": "a calculated one from the Materials Project"}, "values": {"has_imaginary_modes": false, "highest_frequency_cm-1": 1459, "optical_frequencies_at_gamma_cm-1": [84, 87, 105, 173, 185, 186, 200, 236, 252, 533, 583, 584, 656, 657, 690, 726, 738, 751, 756, 761, 853, 868, 892, 922, 992, 1073, 1119, 1238, 1244, 1253, 1259, 1368, 1431], "highest_longitudinal_frequency_at_gamma_cm-1": 1444, "frequencies_at_zone_boundary_cm-1": {"q = (1/2, 1/2, 1/2)": [32, 32, 106, 106, 142, 142, 230, 230, 270, 270, 280, 280, 376, 376, 557, 557, 615, 615, 812, 812, 849, 849, 863, 863, 924, 924, 982, 982, 1095, 1095, 1162, 1162, 1266, 1266, 1436, 1436], "q = (1/2, 1/2, 0)": [52, 76, 119, 122, 146, 164, 212, 225, 258, 261, 271, 282, 329, 471, 499, 569, 644, 647, 704, 787, 822, 866, 885, 894, 922, 927, 962, 984, 1081, 1101, 1174, 1178, 1227, 1349, 1374, 1459], "q = (1, 0, 0) ≡ (0, 1, 0)": [66, 67, 76, 77, 91, 102, 172, 181, 188, 197, 240, 260, 524, 575, 661, 682, 682, 688, 719, 741, 742, 762, 783, 872, 893, 907, 970, 977, 1110, 1153, 1237, 1252, 1261, 1274, 1370, 1444], "q = (0, 0, 1/2)": [67, 67, 99, 99, 113, 113, 171, 171, 186, 186, 236, 236, 548, 548, 607, 607, 699, 699, 732, 732, 783, 783, 873, 873, 882, 882, 1020, 1020, 1117, 1117, 1248, 1248, 1250, 1250, 1413, 1413], "q = (1, 0, 1/2) ≡ (0, 1, 1/2)": [71, 71, 101, 101, 120, 120, 178, 178, 185, 185, 239, 239, 529, 529, 630, 630, 690, 690, 740, 740, 744, 744, 881, 881, 905, 905, 1000, 1000, 1145, 1145, 1232, 1232, 1250, 1250, 1414, 1414]}, "dispersion_cm-1": {"(ζ, 0, 0)": {"ζ = 0": [0, 0, 0, 84, 87, 105, 173, 186, 186, 200, 236, 252, 533, 583, 584, 657, 690, 717, 726, 751, 756, 761, 853, 868, 884, 922, 992, 1020, 1073, 1119, 1238, 1244, 1253, 1322, 1368, 1431], "ζ = 1/2*": [54, 75, 119, 122, 146, 164, 216, 225, 258, 261, 268, 284, 332, 468, 496, 583, 610, 674, 705, 784, 823, 857, 885, 906, 921, 927, 968, 972, 1090, 1097, 1171, 1179, 1227, 1349, 1374, 1459], "ζ = 1": [66, 67, 76, 77, 91, 102, 172, 181, 188, 197, 240, 260, 524, 575, 661, 682, 682, 688, 719, 741, 742, 762, 783, 872, 893, 907, 970, 977, 1110, 1153, 1237, 1252, 1261, 1274, 1370, 1444]}, "(0, ζ, 0)": {"ζ = 0": [0, 0, 0, 87, 99, 105, 185, 186, 194, 200, 236, 258, 545, 584, 656, 657, 690, 705, 726, 738, 751, 756, 786, 868, 892, 922, 931, 996, 1073, 1192, 1238, 1253, 1259, 1273, 1368, 1444], "ζ = 1/2*": [36, 42, 57, 92, 94, 98, 183, 185, 186, 199, 238, 259, 534, 580, 658, 667, 685, 700, 724, 737, 748, 758, 785, 870, 892, 912, 949, 990, 1087, 1176, 1238, 1253, 1260, 1274, 1369, 1444], "ζ = 1": [66, 67, 76, 77, 91, 102, 172, 181, 188, 197, 240, 260, 524, 575, 661, 682, 682, 688, 719, 741, 742, 762, 783, 872, 893, 907, 970, 977, 1110, 1153, 1237, 1252, 1261, 1274, 1370, 1444]}, "(0, 0, ζ)": {"ζ = 0": [0, 0, 0, 84, 91, 105, 173, 185, 190, 200, 240, 252, 533, 583, 617, 656, 658, 726, 738, 751, 751, 761, 835, 853, 868, 892, 992, 1056, 1085, 1119, 1238, 1244, 1259, 1278, 1395, 1431], "ζ = 1/4*": [41, 62, 69, 87, 99, 107, 172, 184, 184, 195, 236, 247, 533, 589, 590, 636, 669, 722, 735, 741, 768, 773, 854, 867, 872, 889, 997, 1045, 1098, 1121, 1242, 1243, 1257, 1268, 1401, 1426], "ζ = 1/2": [67, 67, 99, 99, 113, 113, 171, 171, 186, 186, 236, 236, 548, 548, 607, 607, 699, 699, 732, 732, 783, 783, 873, 873, 882, 882, 1020, 1020, 1117, 1117, 1248, 1248, 1250, 1250, 1413, 1413]}}, "density_of_states": {"bin_width_cm-1": 100, "percent_of_modes": [8, 12, 13, 1, 2, 6, 7, 7, 11, 9, 3, 6, 7, 3, 4]}, "mean_frequency_cm-1": 668, "mean_frequency_by_element_cm-1": {"Sr": 110, "Mg": 254, "H": 911}, "debye_temperature_of_the_mean_frequency_K": 1282, "widest_gap_cm-1": 44, "branch_groups": [{"branches": 12, "range_cm-1": [0, 285], "kinetic_energy_percent": {"Sr": 50, "Mg": 47}}, {"branches": 16, "range_cm-1": [329, 1056], "kinetic_energy_percent": {"H": 98}}, {"branches": 6, "range_cm-1": [1073, 1351], "kinetic_energy_percent": {"H": 99}}, {"branches": 2, "range_cm-1": [1368, 1459], "kinetic_energy_percent": {"H": 99}}], "zero_point_energy_meV_per_atom": 124.2, "vibrational_free_energy_meV_per_atom": {"50 K": 124, "100 K": 123, "200 K": 116, "298 K": 104, "600 K": 43, "1000 K": -83}, "vibrational_entropy_J_per_K_mol_atoms": {"50 K": 1.4, "100 K": 4.2, "200 K": 9.2, "298 K": 13.5, "600 K": 24.7, "1000 K": 35.5}, "isochoric_heat_capacity_J_per_K_mol_atoms": {"50 K": 2.6, "100 K": 5.5, "200 K": 9.2, "298 K": 12.6, "600 K": 19.4, "1000 K": 22.5}, "isochoric_specific_heat_at_298_K_J_per_g_K": 0.651, "mean_on_site_force_constant_N_per_m": {"Sr": 89, "Mg": 126, "H": 54}, "rms_displacement_along_one_axis_at_298_K_Å": {"Sr": 0.115, "Mg": 0.098, "H": 0.173}, "rms_displacement_along_one_axis_at_0_K_Å": {"Sr": 0.047, "Mg": 0.058, "H": 0.147}, "rms_displacement_by_axis_at_298_K_Å": {"Sr": {"a": 0.086, "b": 0.137, "c": 0.115}, "Mg": {"a": 0.099, "b": 0.099, "c": 0.097}, "H": {"a": 0.164, "b": 0.187, "c": 0.167}}}, "ground_state": {"method": "r²SCAN", "program": "dft", "energy_above_hull_meV_per_atom": 0, "magnetic_order": "none"}, "notes_on_the_results": {"notes": ["The zone's boundary is listed only where a wave doubles the cell. The softest mode there has 93% of its kinetic energy on Sr. H moves furthest.", "The remaining notes are on the crystal's structure and ground state.", "Learned potentials relaxed some other structures of this formula and put them higher, and DFT didn't calculate them, so one may still be lower."]}, "run_times": {"this_property": ["r²SCAN single point, 25 runs (12 atoms, 128 k-points): 13 to 17 s each on 4 vCPUs (AMD EPYC), summing to 6.2 min.", "r²SCAN single point, 72 runs (24 atoms, 64 k-points): 6 to 11 s each on 16 vCPUs (AMD EPYC), summing to 10 min.", "r²SCAN DFPT permittivity and Born charges with their ground state (12 atoms, 72 k-points, further k-points of its own for the field's response): 10 s on 16 vCPUs (AMD EPYC).", "phonopy, phonon spectrum and thermal properties from given force constants (12 atoms): 4 s on 4 vCPUs (AMD EPYC).", "phonopy, phonon density of states from given force constants (12 atoms): 2 s on 4 vCPUs (AMD EPYC).", "phonopy, phonon dispersion from given force constants (12 atoms): 2 s on 4 vCPUs (AMD EPYC).", "Together these used 3.2 vCPU-hours."]}}